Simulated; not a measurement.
{"formula": "TbMnO3", "space_group": "Pnma", "property": "relaxed structure and ground state", "method": {"name": "B3LYP", "program": "our DFT code", "in_general": "The crystal is relaxed with density functional theory in our DFT code, a plane-wave PAW code, using B3LYP, a hybrid functional that was fitted to molecules, with a fifth of exact exchange, with spin. DFT starts from a learned potential's guess (PET-MAD or PET-OMat) where that lies near the starting structure, and from the starting structure too where the guess goes far. A few collinear magnetic orders are tried wherever a moment survives, and the relaxation keeps the starting symmetry unless such an order lowers it. All this is at 0 K, for perfectly ordered crystals, without zero-point energy, spin–orbit coupling, a Hubbard U or long-range dispersion forces. Here r²SCAN relaxes each crystal first and searches its magnetic orders. B3LYP then relaxes it again on a coarser k-mesh, and its energy is corrected to the usual mesh by the change that r²SCAN shows between the two. In HSE06, where we tested it, that leaves an error of about 2 meV per atom in an insulator, and up to 20 in a metal. Where both functionals give a crystal no moments and a gap of over 0.15 eV, and r²SCAN shows that the coarser mesh displaces its structure, that is corrected in the same way.", "caveats": ["Holding 4f in the core can leave false steps in formation energy against La and Lu, which keep it in the valence. We haven't measured them in B3LYP. A frozen 4f shell overstates the lanthanides' contraction. In our r²SCAN tests against measured cells, insulators' volumes were typically 2% too large with Pr or Nd and 1 to 2% too small with Dy to Tm, against 0.5% too large with Y, La or Lu.", "Tb's filled 4f level can really lie above the anions' bands, and narrow the gap greatly. Tb₂O₃'s measured optical gap is 3.8 eV (quoted by Gillen et al., arXiv:1208.0503), while in our test HSE06 gave 5.1 with that shell frozen.", "Our PAW files hold the 4f electrons of Tb in the core, as those of a trivalent ion, so its 4f moments and levels are left out unless a method treats that shell by name."]}, "notes": ["Tb is calculated as trivalent, with its 4f electrons held in the core, so their moment and levels are left out. Its PAW file is pslibrary's, regenerated by Quantum ESPRESSO 7.5's atomic code with an added f projector that was set by agreement with VASP."], "values": {"volume_Å3_per_atom": 11.76, "density_g_per_cm3": 7.39, "formation_energy_eV_per_atom": -3.005, "band_gap_eV": 3.17, "least_direct_gap_eV": 3.33, "magnetic_order_without_4f_moments": "antiferromagnetic", "net_spin_moment_without_4f_moments_μB_per_formula_unit": 0.0, "largest_atomic_spin_moment_without_4f_moments_μB": 3.25}, "structure": {"cell": {"a": 5.967, "b": 7.378, "c": 5.342}, "sites": [["Tb", "4c", 0.086, 0.25, 0.4848], ["Mn", "4a", 0, 0, 0], ["O", "4c", 0.4626, 0.25, 0.611], ["O", "8d", 0.1663, 0.5527, 0.705]], "relaxed_in": "B3LYP", "starting_structure": "a measured one from the Crystallography Open Database", "before_relaxation": {"space_group": "Pnma", "cell": {"a": 5.856, "b": 7.401, "c": 5.302}, "sites": [["Tb", "4c", 0.081, 0.25, 0.4836], ["Mn", "4a", 0, 0, 0], ["O", "4c", 0.4694, 0.25, 0.6083], ["O", "8d", 0.1733, 0.5523, 0.7085]]}}, "measured": ["Measured at an unlisted temperature: a = 5.856 Å, b = 7.401 Å and c = 5.302 Å (Blasco et al., Physical Review B 62, 5609, 2000; COD 1525688). The relaxed volume is 2.4% larger. In the measured cell, the relaxed fractional coordinates put every atom within 0.05 Å of its measured place."], "notes_on_the_results": {"notes": ["Relaxed TbMnO₃: space group Pnma, 20 atoms in the primitive cell, 11.76 Å³ per atom, 7.39 g/cm³", "Neighbours: Tb has 8 O at 2.28 to 2.57 Å [1 more O at 3.27 Å]. Mn has 6 O (2 at 1.90, 2 at 1.95 and 2 at 2.31 Å) [MnO₆ octahedron, uneven bonds, angles 85 to 95°]. O1 has 2 Mn at 1.95 Å (142° apart) and 2 Tb at 2.28 and 2.35 Å. O2 has 2 Mn at 1.90 and 2.31 Å and 3 Tb (1 at 2.33, 1 at 2.56 and 1 at 2.57 Å). The shortest Tb–Mn distance is 3.08 Å, Mn–Mn 3.69 Å and Tb–Tb 3.83 Å.", "Formation energy: −3.005 eV per atom, from hcp Tb (space group P6_3/mmc, with weak ferromagnetic 5d moments in B3LYP), antiferromagnetic δ-Mn (space group Im-3m, not its usual form) and O₂ molecules.", "Holding 4f in the core can leave false steps in formation energy against La and Lu, which keep it in the valence. We haven't measured them in B3LYP. A frozen 4f shell overstates the lanthanides' contraction. In our r²SCAN tests against measured cells, insulators' volumes were typically 2% too large with Pr or Nd and 1 to 2% too small with Dy to Tm, against 0.5% too large with Y, La or Lu. Tb's filled 4f level can really lie above the anions' bands, and narrow the gap greatly. Tb₂O₃'s measured optical gap is 3.8 eV (quoted by Gillen et al., arXiv:1208.0503), while in our test HSE06 gave 5.1 with that shell frozen.", "Magnetism: antiferromagnetic, with no net moment. Spins are opposed in all of the Mn–Mn pairs at 3.69 Å and in none at 4.00 Å. The spins form alternating (010) layers, 3.7 Å apart. The pairs that O bridges at over 140° are Mn–O–Mn at 3.69 Å (142°), all opposed; and Mn–O–Mn at 4.00 Å (144°), all parallel. The moments within atomic spheres, whose radii are about 0.4 of each atom's shortest bond and so grow with it, are Mn ±3.25, O2 ±0.07 μB. Tb's 4f moment is left out, since its 4f electrons are held in the core. r²SCAN searched the magnetic orders from 17 collinear starts, and its best with opposed spins was then relaxed in B3LYP, as were parallel spins. In B3LYP it lies 6.4 meV per Mn below them. In r²SCAN itself, the best order with opposed spins lies 6.3 meV per Mn below parallel spins.", "r²SCAN had relaxed the crystal to 11.34 Å³ per atom.", "Band gap (B3LYP): 3.17 eV, indirect, from a point near k = (0, 0.5, 0.28) to Γ. The least direct gap is 3.33 eV, at Γ. On this structure r²SCAN's gap is 1.25 eV, and its least direct gap is 1.42 eV. Here k is in the reciprocal axes of the conventional cell."]}, "run_times": {"this_calculation": ["Our DFT code, r²SCAN single point, 6 runs (20 atoms, spin-polarised): from 30 s (32 k-points) to 64 s (64 k-points, light settings) on 4 vCPUs, summing to 4.4 min.", "Our DFT code, r²SCAN single point, 23 runs (spin-polarised): from 6 s (20 atoms, 72 k-points, light settings) to 72 s (40 atoms, 96 k-points) on 16 vCPUs, summing to 7.8 min.", "Our DFT code, r²SCAN relaxation, 4 runs (spin-polarised): from 61 s (20 atoms, 90 k-points, 7 steps) to 3.7 min (40 atoms, 48 k-points, 11 steps) on 16 vCPUs (AMD EPYC), summing to 8.8 min.", "Our DFT code, B3LYP single point, 4 runs (20 atoms, 32 k-points, spin-polarised): 3.0 to 4.8 min each on 16 vCPUs, summing to 14 min.", "Our DFT code, PBEsol+U single point, 4 runs (20 atoms, 18 k-points, spin-polarised): 12 to 19 s each on 4 vCPUs, summing to 58 s.", "Our DFT code, PBEsol+U search for the lowest filling of the orbitals, 2 runs (20 atoms, 18 k-points, spin-polarised, light settings): 9 to 24 s each on 4 vCPUs.", "Our DFT code, B3LYP relaxation, 2 runs (20 atoms, 32 k-points, spin-polarised, 8 steps): 15 to 18 min each on 16 vCPUs (Intel Xeon).", "Our DFT code, r²SCAN single point with band energies, 2 runs (20 atoms, 160 k-points, spin-polarised): 18 s (bands at 23 k-points) and 42 s (bands at 97 k-points) on 16 vCPUs.", "Our DFT code, B3LYP single point with band energies (20 atoms, 36 k-points, bands at 2 k-points, spin-polarised): 2.2 min on 16 vCPUs (AMD EPYC).", "Together these used 18 vCPU-hours."]}}